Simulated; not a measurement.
{"formula": "Pd6Ag5Au", "space_group": "Cmmm", "property": "plasma frequency and Fermi velocity", "method": {"name": "r²SCAN", "program": "The DFT code and BoltzTraP2 26.3.1", "known_error": "In our tests on 28 metals, its plasma frequencies missed the measured ones by 13% in the median and were mostly too high, most of all in the magnets Fe and FeSn, at 1.7 and 2.6 times the measured."}, "notes": ["BoltzTraP2 interpolated the bands from 3292 irreducible k-points. The sums over the Fermi surface are at 300 K, without spin–orbit coupling. The plasma frequency is Drude's, unscreened. All electrons are taken to have one mean free path λ, which isn't calculated. Correlations that make electrons heavier are left out."], "caution": "The crystal's structure or ground state is in some doubt; see the notes after the results.", "values": {"plasma_frequency_eV": 6.04, "rms_fermi_velocity_1e5_m_per_s": 7.56, "resistivity_times_mean_free_path_1e-16_ohm_m2": 11.2, "lowest_plasma_frequency_eV": 5.6, "highest_plasma_frequency_eV": 6.25, "resistivity_times_mean_free_path_along_best_axis_1e-16_ohm_m2": 10.0, "resistivity_times_mean_free_path_along_worst_axis_1e-16_ohm_m2": 14.4}, "structure": {"cell": {"a": 3.992, "b": 11.963, "c": 8.053}, "sites": [["Pd", "4k", 0, 0, 0.25], ["Pd", "8n", 0, 0.3336, 0.2498], ["Ag", "2b", 0.5, 0, 0], ["Ag", "4i", 0, 0.1669, 0], ["Ag", "4j", 0, 0.167, 0.5], ["Au", "2c", 0.5, 0, 0.5]], "relaxed_in": "r²SCAN", "starting_structure": "a calculated one from the Alexandria database"}, "ground_state": {"method": "r²SCAN", "program": "dft", "energy_above_hull_meV_per_atom": 15, "magnetic_order": "none"}, "notes_on_the_results": {"notes": ["The plasma frequency is 6.25 eV along b, 6.24 along a and 5.60 along c, with a root mean square of 6.04. On their own k-mesh, these sums have 0.39 states per eV and atom at the Fermi level.", "The resistivity times λ is 10.0 × 10⁻¹⁶ Ω m² along a, 10.1 along b and 14.4 along c, with a harmonic mean of 11.2.", "The remaining notes are on the crystal's structure and ground state.", "Another structure of this formula, one from OQMD in space group C2/m, lies 13 meV per atom below the crystal."]}, "run_times": {"this_property": ["r²SCAN single point with band energies, 14 runs (12 atoms, 240 k-points): from 15 s to 67 s (both of those: bands at 320 k-points) on 16 vCPUs, summing to 7.9 min.", "BoltzTraP2, band interpolation and Boltzmann transport, 4 runs (12 atoms, 9 bands): from 15 s (484 irreducible k-points) to 22 s (1,224 irreducible k-points) on 4 vCPUs (AMD EPYC), summing to 69 s.", "BoltzTraP2, band interpolation and Boltzmann transport (12 atoms, 9 bands, 3,292 irreducible k-points): 48 s on 32 vCPUs (Intel Xeon).", "Together these used 2.6 vCPU-hours."]}}